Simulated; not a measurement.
{"formula": "CuWO4", "space_group": "P-1", "property": "magnetic ground state among collinear orders", "method": {"name": "r²SCAN", "program": "dft", "known_error": "On insulators without a U in our tests, it told rightly whether a magnet has a net moment or is an antiferromagnet in 124 of 135, missed measured ordered moments by 0.4 μB on average, and gave an order to 9 of 22 that really have none. Its competing phases and elements may have used one too. Put on one zero, their energies agreed within 0.13 meV per atom in nine of ten, but about one magnetic run in fifty ended in another state."}, "notes": ["The moments are spins alone, and a site's is that within a sphere whose radius is about 0.4 of its atom's shortest bond.", "A label such as O1 counts that element's sites, in the structure's order.", "The values with spin–orbit coupling rest on a further run, with no atom moved and the spins started along c. All the others leave it out.", "A crystal with this formula and space group has been made, but this one began from another, predicted structure, and needn't have the same arrangement of atoms."], "caution": "Some of these results are doubtful; see the notes after them.", "structure": {"cell": {"a": 5.166, "b": 5.401, "c": 5.785, "alpha": 113.82, "beta": 91.98, "gamma": 97.29}, "sites": [["Cu", "2i", 0.2365, 0.0452, 0.1507], ["W", "2i", 0.2403, 0.4574, 0.8057], ["O", "2i", 0.086, 0.7248, 0.2054], ["O", "2i", 0.1637, 0.774, 0.7983], ["O", "2i", 0.3282, 0.2667, 0.5035], ["O", "2i", 0.3986, 0.3105, 0.0307]], "relaxed_in": "r²SCAN", "starting_structure": "a calculated one from the Open Quantum Materials Database"}, "values": {"magnetic_order": "antiferromagnetic", "kind_of_order_is_decided_in_this_method": true, "net_moment_μB_per_formula_unit": 0.0, "site_moments_μB": {"Cu": [0.66, -0.66], "O1": [0.06, -0.06], "O2": [0.08, -0.08], "O3": [0.03, -0.03], "O4": [0.04, -0.04]}, "with_spin_orbit": {"sizes_of_spin_moments_μB": {"Cu": 0.66}}, "without_it_on_the_same_k_points": {"sizes_of_spin_moments_μB": {"Cu": 0.66}}, "list_of_orders": [{"order": "the ground state's order (spins opposed in none of the Cu–Cu pairs at 2.82 Å, none at 3.27 Å, none at 4.95 Å and all at 5.26 Å)", "energy_meV_per_magnetic_atom": -11.8}, {"order": "spins opposed in all of the Cu–Cu pairs at 2.82 Å, none at 3.27 Å, all at 4.95 Å and all at 5.26 Å", "energy_meV_per_magnetic_atom": -10.3}, {"order": "spins opposed in none of the Cu–Cu pairs at 2.82 Å, none at 3.27 Å, all at 4.95 Å and none at 5.26 Å", "energy_meV_per_magnetic_atom": -9.9}, {"order": "spins opposed in all of the Cu–Cu pairs at 2.82 Å, none at 3.27 Å, none at 4.95 Å and none at 5.26 Å", "energy_meV_per_magnetic_atom": -9.7}, {"order": "parallel spins", "energy_meV_per_magnetic_atom": 0}]}, "ground_state": {"method": "r²SCAN", "program": "dft", "energy_above_hull_meV_per_atom": 46}, "notes_on_the_results": {"notes": ["By their coarse meshes of k-points, the list's energies can be several meV off.", "Another structure of this formula, a measured one (COD 2101692) in space group P-1 too but with its atoms arranged differently, lies 41 meV per atom below the crystal.", "Spins are parallel out to 5.17 Å, and opposed in all of the Cu–Cu pairs at 5.26 Å and in all at 5.40 Å. The spins form alternating (010) layers, 4.9 Å apart.", "This is the lowest state found from 17 collinear starts. The list's distances and energies, per Cu, are from rougher runs with fewer k-points, on the structure relaxed from parallel spins. With the two compared states relaxed and with the full k-points, this state lies 12.2 meV per Cu below parallel spins. The list leaves out further states, from −9.3 up.", "Without a U, the gap in r²SCAN of a compound with moments on an open d shell can be several times too narrow."]}}